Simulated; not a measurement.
{"formula": "AlVO4", "space_group": "P-1", "property": "vacancy", "of": {"defect": "Al vacancy", "charge": 0}, "method": {"name": "r²SCAN supercell, relaxed in a fixed cell", "program": "dft", "known_error": "In 25 pure metals the vacancy's energy was 0.3 eV from the measured one on average and up to 1.1 eV off, and five vacancies other than O's in compounds with a gap were 0.2 to 1.1 eV too low; no alloy or metallic compound was checked, and of magnetic compounds only two oxides, whose O vacancies were 0.3 and 0.9 eV too high."}, "notes": ["Those differ slightly, which adds to the error of any difference between the runs, and can by itself fail a check.", "Only the neutral defect was calculated, though in a crystal with a gap a charged one may cost less.", "An element's sites are numbered in the order in which the structure lists them.", "The remaining notes are on the crystal's structure and ground state.", "In our tests on thirteen oxides of pentavalent V, the gap in r²SCAN was from 13% narrower than the measured one to 30% wider, and more often wider."], "values": {"formation_energy_with_its_atom_put_in_its_element_eV": null, "element_as": null, "change_of_net_moment_muB": null}, "structure": {"cell": {"a": 6.523, "b": 7.744, "c": 9.12, "alpha": 96.21, "beta": 107.21, "gamma": 101.43}, "sites": [["Al", "2i", 0.0372, 0.1926, 0.4924], ["Al", "2i", 0.2509, 0.8003, 0.0918], ["Al", "2i", 0.4609, 0.383, 0.7101], ["V", "2i", 0.0029, 0.4963, 0.7552], ["V", "2i", 0.196, 0.1002, 0.8438], ["V", "2i", 0.4831, 0.1997, 0.3751], ["O", "2i", 0.0426, 0.2007, 0.9255], ["O", "2i", 0.0492, 0.0233, 0.6427], ["O", "2i", 0.0492, 0.349, 0.3522], ["O", "2i", 0.1553, 0.3684, 0.6741], ["O", "2i", 0.1594, 0.5976, 0.9319], ["O", "2i", 0.2486, 0.6353, 0.2365], ["O", "2i", 0.2529, 0.7972, 0.5326], ["O", "2i", 0.2577, 0.935, 0.9342], ["O", "2i", 0.3546, 0.2267, 0.5239], ["O", "2i", 0.3582, 0.0093, 0.246], ["O", "2i", 0.4562, 0.2427, 0.8612], ["O", "2i", 0.4778, 0.3818, 0.2852]], "relaxed_in": "r²SCAN", "starting_structure": "a calculated one from the Materials Project"}, "ground_state": {"method": "r²SCAN", "program": "dft", "energy_above_hull_meV_per_atom": 0, "magnetic_order": "none"}, "notes_on_the_results": {"notes": ["Its energy isn't settled. Of the 64 atoms over 5.0 Å away, it moves 1 by more than the 0.5 Å that is allowed. The largest such move is O's 0.54 Å, so the supercell may be too small for it, or the crystal unstable. In a supercell of 108 atoms that repeats every 10.7 Å, the calculation gave 12.02 eV for the vacancy on Al3, against fcc Al (space group Fm-3m). The cell's net moment changed by 1.00 μB. A lone vacancy's energy in this crystal may be very different, so nothing here counts as a value. A learned potential (PET-OMat) gave DFT its first guess. Eight further starting structures for DFT, on two of the sites, had a new bond between two of the vacancy's anions. Those gave no clearly lower form."]}, "run_times": {"this_property": ["The learned potential PET-OMat, relaxations of a supercell with a vacancy (107 atoms, 3 defect positions): 6.1 min on 16 vCPUs (AMD EPYC).", "r²SCAN relaxation in a fixed cell, 38 runs (8 k-points): from 59 s (107 atoms, 7 steps) to 12 min (107 atoms, spin-polarised, 29 steps) on 16 vCPUs (AMD EPYC), summing to 1.8 h.", "r²SCAN single point, 39 runs: from 7 s (36 atoms, 24 k-points) to 2.4 min (107 atoms, 12 k-points, spin-polarised) on 16 vCPUs (AMD EPYC), summing to 59 min.", "r²SCAN single point, 7 runs (107 atoms, 8 k-points, spin-polarised): 3.4 to 5.3 min each on 16 vCPUs (AMD EPYC), summing to 30 min.", "Together these used 54 vCPU-hours.", "Its runs, timed or not, include those on the perfect crystal, but not any shared ones behind its element's energy."]}}